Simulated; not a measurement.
{"formula": "Ba4Sr3Zn", "space_group": "P4/mmm", "property": "orbital make-up of the electronic states", "method": {"name": "r²SCAN, with Löwdin's projections of the states", "program": "our DFT code", "known_error": "In our tests on 61 crystals, our DFT code and VASP agreed within 0.05 eV on a centre and 1 point on a share nine times in ten, but another choice of orbitals often changes a share by 10 to 60% of itself, and typically moves a centre by 0.1 eV, or by 0.3 for an early metal's d and 0.7 for a metal's p."}, "notes": ["Our DFT code projects the states on free atoms' orbitals, made orthogonal by Löwdin's method, and our own script averages over energy, so counts and shares are approximate.", "A shell's centre is the mean energy of the middle 80% of its filled states, over all its element's atoms, and its marks are the means around their 10% and 90% points. Its count includes its share of the bonds, so a formally empty shell has one too.", "In our tests against measurement (in arXiv:1505.05245 and arXiv:2007.11150), r²SCAN put the d states of Zn and Cd 1.6 to 3.2 eV too high.", "Energies are from the Fermi level, and states are counted down to −17 eV. A shell may have gaps between its marks, so its centre is a mean and needn't be a level. Weight in a distant band can pull a mark far out, and the centre too.", "Densities of states are of both spins, and are converged to about 5%, except beside narrow peaks and in dips. Those at the Fermi level are averaged over about 0.1 eV, so beside a steep edge they take in its tail.", "The rest of the states lies in shells that aren't named, such as most elements' outer s, or in no orbital, as between the atoms. Most metals' empty p shells aren't projected on, so their neighbours' counts and shares take in part of that weight.", "The empty d shells of Ba and Sr are projected on for the shares, and not for the counts.", "The d shells of Ba and Sr are wide enough to take in part of the neighbours' states, so their weight at the Fermi level can be too high.", "These states are calculated without spin–orbit coupling, which would split Ba 5p.", "The remaining notes are on the crystal's structure and ground state.", "r²SCAN can give a metal moments that are too large, or that the real one lacks, and can choose the wrong order."], "caution": "The crystal's structure or ground state is in some doubt; see the notes after the results.", "structure": {"cell": {"a": 4.205, "c": 24.578}, "sites": [["Ba", "2g", 0, 0, 0.1399], ["Ba", "2g", 0, 0, 0.4223], ["Sr", "1c", 0.5, 0.5, 0], ["Sr", "2h", 0.5, 0.5, 0.2782], ["Zn", "1d", 0.5, 0.5, 0.5]], "relaxed_in": "r²SCAN", "starting_structure": "a calculated one from the Alexandria database"}, "values": {"filled_shells": {"Ba 5p": {"electrons_per_atom": 6.0, "centre_eV": -14.56, "lower_mark_eV": -14.8, "upper_mark_eV": -14.2}, "Zn 3d": {"electrons_per_atom": 10.0, "centre_eV": -7.13, "lower_mark_eV": -7.2, "upper_mark_eV": -7.1}}, "states_at_the_fermi_level_per_eV_per_atom": 0.71, "mean_states_per_eV_per_atom_in_ranges_from_the_fermi_level": {"−1.5 to 0 eV": 0.89, "−0.3 to 0 eV": 0.8, "0 to 0.3 eV": 0.94, "0 to 1.5 eV": 1.59}, "shares_at_the_fermi_level_percent": {"Ba 5d": 54, "Sr 4d": 26, "the rest": 20}, "states_at_the_fermi_level_per_eV_per_atom_of_its_element": {"Ba 5d": 0.77, "Sr 4d": 0.49, "Zn 3d": 0.005}}, "ground_state": {"method": "r²SCAN", "program": "our DFT code", "energy_above_hull_meV_per_atom": 7, "magnetic_order": "ferromagnetic", "kind_of_order_is_decided_in_this_method": false}, "notes_on_the_results": {"notes": ["Within 1.5 eV of the Fermi level the density of states, per eV and atom and averaged over about 0.1 eV, is highest (1.99) at +1.10 eV. Within 1.5 eV of the Fermi level it is lowest (0.51) at the lower end of that range.", "The remaining notes are on the crystal's structure and ground state.", "The magnetic order is undecided, since a rougher run with opposed spins, which are slight within the atomic spheres, ended near or below parallel spins and wasn't followed up."]}, "run_times": {"this_property": ["Our DFT code, r²SCAN single point with density of states, 8 runs (8 atoms, 768-point k-mesh for the density of states, spin-polarised): from 2.1 min to 8.3 min (both of those: 507 k-points) on 16 vCPUs (AMD EPYC), summing to 34 min.", "Of these, the runs added for the analysis of the shells (methods run: r²SCAN) used 4.2 vCPU-hours.", "Of these, the runs added for the analysis of the Fermi level (methods run: r²SCAN) used 4.7 vCPU-hours.", "A calculation may also rest on runs that weren't added for it."]}}